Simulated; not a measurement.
{"formula": "XeF4", "space_group": "P2_1/c", "property": "Bader charges", "method": {"name": "r²SCAN+rVV10, with Bader's analysis of the density", "program": "our DFT code", "known_error": "In our tests on over 100 crystals, our DFT code's and VASP's mean charges of an element differed by 0.01 e in the median, and by about 0.3 e at most, in perchlorates, where our DFT code's match a calculation with all the electrons."}, "notes": ["A Bader charge is not an oxidation state: in a salt it's usually smaller, and in an alloy it also counts how the atoms share the space.", "Our own script averages the atoms' charges, and gives any maximum of the density on a bond between two like atoms of a non-metal or metalloid to those atoms.", "The values leave out spin–orbit coupling.", "The remaining notes are on the crystal's structure and ground state.", "In a crystal of molecules, the gap in r²SCAN+rVV10 was typically 35 to 45% narrower than by G₀W₀ in our tests.", "With spin–orbit coupling a gap in r²SCAN+rVV10 is usually too narrow, so it needn't be nearer the real one than the gap without."], "structure": {"cell": {"a": 4.736, "b": 5.717, "c": 6.767, "beta": 121.34}, "sites": [["Xe", "2a", 0, 0, 0], ["F", "4e", 0.0575, 0.0217, 0.3087], ["F", "4e", 0.4246, 0.6646, 0.6361]], "relaxed_in": "r²SCAN+rVV10", "starting_structure": "a calculated one from the Materials Project"}, "values": {"mean_charges_e": {"Xe": 2.34, "F": -0.58}, "mean_basin_volumes_Å3": {"Xe": 18.8, "F": 14.9}}, "ground_state": {"method": "r²SCAN+rVV10", "program": "our DFT code", "energy_above_hull_meV_per_atom": 0, "magnetic_order": "none"}, "run_times": {"this_property": ["Our DFT code, r²SCAN+rVV10 single point with Bader charges (10 atoms, 240 k-points): 21 s on 4 vCPUs (AMD EPYC)."]}}